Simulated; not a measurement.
{"formula": "TiPN3", "space_group": "C2/c", "property": "Bader charges", "method": {"name": "r²SCAN, with Bader's analysis of the density", "program": "our DFT code", "known_error": "In our tests on over 100 crystals, our DFT code's and VASP's mean charges of an element differed by 0.01 e in the median, and by about 0.3 e at most, in perchlorates, where our DFT code's match a calculation with all the electrons."}, "notes": ["Sites are numbered by element in the order of the structure's list, and are given only where an element's atoms differ by 0.05 e or more.", "A Bader charge is not an oxidation state: in a salt it's usually smaller, and in an alloy it also counts how the atoms share the space.", "Our own script averages the atoms' charges, and gives any maximum of the density on a bond between two like atoms of a non-metal or metalloid to those atoms."], "caution": "The crystal's structure or ground state is in some doubt; see the notes after the results.", "structure": {"cell": {"a": 9.349, "b": 8.65, "c": 4.965, "beta": 101.72}, "sites": [["Ti", "4e", 0, 0.104, 0.25], ["Ti", "4e", 0, 0.7156, 0.25], ["P", "8f", 0.2004, 0.413, 0.2936], ["N", "8f", 0.12, 0.0953, 0.6386], ["N", "8f", 0.1197, 0.2656, 0.1309], ["N", "8f", 0.1455, 0.4355, 0.5913]], "relaxed_in": "r²SCAN", "starting_structure": "a calculated one from the Materials Project"}, "values": {"mean_charges_e": {"Ti": 2.18, "P": 3.57, "N": -1.92}, "charges_of_unlike_sites_e": {"N1": -1.87, "N2": -1.8, "N3": -2.08}, "mean_basin_volumes_Å3": {"Ti": 7.3, "P": 3.5, "N": 12.8}}, "ground_state": {"method": "r²SCAN", "program": "our DFT code", "energy_above_hull_meV_per_atom": 76, "magnetic_order": "none"}, "notes_on_the_results": {"notes": ["The remaining notes are on the crystal's structure and ground state.", "Started from a learned potential's guess instead, DFT relaxes the crystal into another form, with space group C2/c and 10.47 Å³ per atom, which is 76 meV per atom lower.", "The crystal lies 76 meV per atom above another structure of this formula, one from our own calculations in space group C2/c too but with its atoms arranged differently.", "At its size, the gap in r²SCAN is typically 20 to 40% too narrow, by our tests, and can be under half the real one."]}, "run_times": {"this_property": ["Our DFT code, r²SCAN single point with Bader charges (20 atoms, 216 k-points): 16 s on 16 vCPUs (AMD EPYC)."]}}